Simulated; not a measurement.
{"formula": "Na4FePtO6", "space_group": "C2", "property": "plasma frequency and Fermi velocity", "method": {"name": "r²SCAN+U (U = 2.5 eV on Fe)", "program": "The DFT code and BoltzTraP2 26.3.1", "known_error": "In our tests on 28 metals, its plasma frequencies missed the measured ones by 13% in the median and were mostly too high, most of all in the magnets Fe and FeSn, at 1.7 and 2.6 times the measured."}, "notes": ["BoltzTraP2 interpolated the bands from 1233 irreducible k-points. The sums over the Fermi surface are at 300 K, without spin–orbit coupling. The plasma frequency is Drude's, unscreened. All electrons are taken to have one mean free path λ, which isn't calculated. Correlations that make electrons heavier are left out.", "These figures depend on the U, and this method can leave a real Mott insulator metallic.", "These are the figures of the magnetic order that is given, and can change much with that order.", "The remaining notes are on the crystal's structure and ground state.", "r²SCAN+U can choose the wrong magnetic order, or give one to a crystal that really has none."], "caution": "The crystal's structure or ground state is in some doubt; see the notes after the results.", "values": {"plasma_frequency_eV": 0.99, "rms_fermi_velocity_1e5_m_per_s": 0.91, "resistivity_times_mean_free_path_1e-16_ohm_m2": 49.2, "lowest_plasma_frequency_eV": 0.88, "highest_plasma_frequency_eV": 1.06, "resistivity_times_mean_free_path_along_best_axis_1e-16_ohm_m2": 44.8, "resistivity_times_mean_free_path_along_worst_axis_1e-16_ohm_m2": 59.5, "spin_polarisation_of_current_percent": 100}, "structure": {"cell": {"a": 5.384, "b": 9.32, "c": 5.604, "beta": 109.09}, "sites": [["Na", "2a", 0, 0, 0], ["Na", "2a", 0, 0.3163, 0], ["Na", "2a", 0, 0.6588, 0], ["Na", "2b", 0, 0.1578, 0.5], ["Fe", "2b", 0, 0.4909, 0.5], ["Pt", "2b", 0, 0.8253, 0.5], ["O", "4c", 0.2034, 0.6597, 0.708], ["O", "4c", 0.2485, 0.4731, 0.2914], ["O", "4c", 0.2433, 0.8413, 0.2931]], "relaxed_in": "r²SCAN+U (U = 2.5 eV on Fe)", "starting_structure": "a guess, made by putting other elements into another crystal's structure, and relaxing or resizing it with learned potentials"}, "ground_state": {"method": "r²SCAN+U", "program": "dft", "energy_above_hull_meV_per_atom": 16, "magnetic_order": "ferrimagnetic", "kind_of_order_is_decided_in_this_method": false}, "notes_on_the_results": {"notes": ["The plasma frequency is 1.06 eV at 2° from a, 1.02 along b and 0.88 at 2° from the normal to the ab plane, with a root mean square of 0.99.", "The resistivity times λ is 44.8 × 10⁻¹⁶ Ω m² along b, 45.7 along a and 59.5 normal to the ab plane, with a harmonic mean of 49.2.", "The mean plasma frequency is 0.99 eV for the majority spin and 0.01 eV for the minority spin, which add in squares. In these sums the two spins have 0.50 and 0.00 states per eV and atom. With one relaxation time, the current's spin polarisation is 100%, in favour of the majority spin.", "The remaining notes are on the crystal's structure and ground state.", "The magnetic order is undecided, since the lowest states are too close to rank with confidence.", "The ground state's Fermi level lies about 0.2 eV below a gap of about 2.0 eV, with 1 hole between them for every 12 atoms.", "The crystal comes out as a metal with its U, which suits insulators: a U favours moments, and an order of charges or orbitals that would open a gap can be missed."]}, "run_times": {"this_property": ["r²SCAN+U single point with band energies, 6 runs (12 atoms, 756 k-points, spin-polarised): from 36 s (bands at 616 k-points) to 1.8 min (bands at 617 k-points) on 16 vCPUs, summing to 7.3 min.", "BoltzTraP2, band interpolation and Boltzmann transport, 3 runs (12 atoms, 6 bands): from 3 s (165 irreducible k-points) to 10 s (1,233 irreducible k-points) on 4 vCPUs (AMD EPYC), summing to 16 s.", "Together these used 2.0 vCPU-hours."]}}